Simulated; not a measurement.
{"formula": "LaAgGeTe3", "space_group": "P2_1/m", "property": "phonon spectrum", "method": {"name": "harmonic phonons by finite displacements in r²SCAN+rVV10", "program": "The DFT code for the forces and phonopy 4.13 for the interpolation, with our own scripts for the force constants and sums", "known_error": "In our tests of r²SCAN on insulators without moments, the highest optical frequency at Γ, without any longitudinal shift, was typically 1.3% from the measured one (91 crystals) and the entropy at 298 K 1.2% (62), with nine in ten within about 6 and 4%, but one soft polar mode was 30% too low."}, "notes": ["The force constants are from frozen waves at 8 distinct wavevectors, on a superlattice that is at least 8 Å across.", "The LO–TO splitting is from Born charges and ε∞ found by perturbation theory with r²SCAN.", "The optical frequencies at Γ are without the shift of the longitudinal modes.", "On a superlattice under 10 Å across the displacements may be off by 5% or more, since it has few of the long waves on which they rest.", "The sums over the modes are given whether or not the crystal survives to each temperature, and leave out anharmonicity and thermal expansion.", "An instability between the calculated wavevectors could be missed, as could a weak one to a uniform strain.", "The Debye temperature is that of a Debye spectrum with the same mean frequency, and can lie far from the usual one, which rests on the sound waves.", "The dispersion's lines are in the reciprocal axes of the conventional cell, and run from Γ up to the wave that doubles the primitive cell. A point with * is interpolated, which is least sure for the lowest branches, and can make a real mode imaginary. At ζ = 0 the longitudinal modes have their shift for that direction. On a superlattice under 10 Å across, a low mode with * can be off by half or more, as one was in our test of HfVGe.", "Wavevectors q are in the reciprocal axes of the conventional cell.", "The values leave out spin–orbit coupling.", "The remaining notes are on the crystal's structure and ground state.", "r²SCAN+rVV10 puts Cu's and Ag's filled d levels too high, so such a compound's gap is typically 0.6 to 1.1 eV too narrow, and can close."], "values": {"has_imaginary_modes": false, "highest_frequency_cm-1": 167, "optical_frequencies_at_gamma_cm-1": [34, 44, 47, 51, 51, 63, 63, 63, 66, 72, 76, 84, 92, 95, 100, 100, 103, 104, 109, 109, 110, 110, 111, 116, 121, 124, 128, 132, 134, 137, 141, 153, 153], "highest_longitudinal_frequency_at_gamma_cm-1": 167, "frequencies_at_zone_boundary_cm-1": {"q = (1/2, 0, 1/2)": [18, 35, 43, 49, 53, 55, 57, 59, 62, 63, 65, 72, 75, 77, 84, 87, 87, 89, 90, 99, 102, 102, 109, 114, 115, 116, 116, 121, 123, 134, 135, 136, 147, 153, 163, 164], "q = (0, 0, 1/2)": [21, 27, 27, 32, 44, 52, 56, 58, 58, 59, 65, 67, 69, 70, 77, 94, 95, 100, 103, 105, 106, 108, 109, 111, 111, 114, 114, 120, 127, 134, 135, 137, 138, 143, 159, 166], "q = (1/2, 0, 0)": [28, 29, 33, 35, 47, 50, 56, 60, 62, 67, 70, 72, 74, 80, 86, 86, 90, 91, 91, 98, 104, 111, 111, 114, 115, 117, 118, 125, 126, 127, 134, 135, 143, 153, 155, 160], "q = (0, 1/2, 0)": [48, 48, 52, 52, 55, 55, 62, 62, 64, 64, 70, 70, 78, 78, 80, 80, 88, 88, 100, 100, 106, 106, 108, 108, 112, 112, 122, 122, 133, 133, 137, 137, 145, 145, 152, 152], "q = (1/2, 1/2, 0)": [49, 49, 55, 55, 57, 57, 63, 63, 67, 67, 70, 70, 79, 79, 83, 83, 90, 90, 97, 97, 100, 100, 107, 107, 120, 120, 124, 124, 132, 132, 138, 138, 143, 143, 147, 147], "q = (0, 1/2, 1/2)": [50, 50, 52, 52, 56, 56, 57, 57, 64, 64, 72, 72, 77, 77, 81, 81, 90, 90, 103, 103, 108, 108, 109, 109, 111, 111, 121, 121, 131, 131, 135, 135, 138, 138, 160, 160], "q = (1/2, 1/2, 1/2)": [50, 50, 52, 52, 55, 55, 63, 63, 65, 65, 73, 73, 79, 79, 88, 88, 91, 91, 97, 97, 98, 98, 108, 108, 118, 118, 125, 125, 132, 132, 135, 135, 138, 138, 155, 155]}, "dispersion_cm-1": {"(ζ, 0, 0)": {"ζ = 0": [0, 0, 0, 34, 44, 47, 51, 51, 63, 63, 64, 66, 75, 76, 84, 92, 95, 100, 103, 104, 105, 109, 109, 110, 111, 116, 121, 124, 128, 132, 134, 136, 141, 153, 153, 157], "ζ = 1/4*": [15, 23, 23, 38, 45, 47, 53, 55, 62, 66, 67, 67, 74, 76, 85, 90, 94, 95, 99, 100, 107, 110, 112, 112, 113, 113, 119, 125, 127, 129, 134, 137, 142, 153, 154, 159], "ζ = 1/2": [28, 29, 33, 35, 47, 50, 56, 60, 62, 67, 70, 72, 74, 80, 86, 86, 90, 91, 91, 98, 104, 111, 111, 114, 115, 117, 118, 125, 126, 127, 134, 135, 143, 153, 155, 160]}, "(0, ζ, 0)": {"ζ = 0": [0, 0, 0, 34, 44, 47, 51, 51, 63, 63, 66, 72, 76, 79, 84, 94, 95, 100, 101, 103, 104, 109, 110, 110, 111, 116, 121, 124, 128, 132, 134, 137, 141, 153, 153, 160], "ζ = 1/4*": [32, 35, 45, 48, 50, 58, 59, 60, 67, 68, 74, 74, 84, 85, 87, 88, 94, 94, 97, 97, 103, 107, 108, 112, 115, 116, 121, 122, 122, 127, 132, 134, 139, 146, 148, 161], "ζ = 1/2": [48, 48, 52, 52, 55, 55, 62, 62, 64, 64, 70, 70, 78, 78, 80, 80, 88, 88, 100, 100, 106, 106, 108, 108, 112, 112, 122, 122, 133, 133, 137, 137, 145, 145, 152, 152]}, "(0, 0, ζ)": {"ζ = 0": [0, 0, 0, 34, 44, 47, 51, 51, 63, 63, 65, 66, 73, 76, 84, 92, 95, 100, 100, 103, 104, 109, 109, 110, 111, 116, 121, 121, 127, 132, 134, 137, 141, 144, 153, 167], "ζ = 1/4*": [13, 15, 31, 32, 40, 44, 55, 55, 60, 61, 65, 66, 72, 73, 81, 94, 94, 100, 102, 103, 105, 109, 109, 110, 111, 115, 117, 120, 127, 134, 134, 136, 140, 144, 156, 167], "ζ = 1/2": [21, 27, 27, 32, 44, 52, 56, 58, 58, 59, 65, 67, 69, 70, 77, 94, 95, 100, 103, 105, 106, 108, 109, 111, 111, 114, 114, 120, 127, 134, 135, 137, 138, 143, 159, 166]}}, "density_of_states": {"bin_width_cm-1": 10, "percent_of_modes": [0, 0, 1, 2, 6, 10, 9, 8, 7, 9, 10, 10, 7, 10, 4, 4, 1]}, "mean_frequency_cm-1": 95, "mean_frequency_by_element_cm-1": {"Ag": 88, "La": 96, "Ge": 97, "Te": 95}, "debye_temperature_of_the_mean_frequency_K": 181, "widest_gap_cm-1": 0, "zero_point_energy_meV_per_atom": 17.6, "vibrational_free_energy_meV_per_atom": {"50 K": 16, "100 K": 8, "200 K": -23, "298 K": -66, "600 K": -242, "1000 K": -536}, "vibrational_entropy_J_per_K_mol_atoms": {"50 K": 8.7, "100 K": 21.3, "200 K": 37.1, "298 K": 46.7, "600 K": 64.0, "1000 K": 76.7}, "isochoric_heat_capacity_J_per_K_mol_atoms": {"50 K": 14.1, "100 K": 21.2, "200 K": 23.9, "298 K": 24.5, "600 K": 24.8, "1000 K": 24.9}, "isochoric_specific_heat_at_298_K_J_per_g_K": 0.209, "mean_on_site_force_constant_N_per_m": {"Ag": 58, "La": 84, "Ge": 47, "Te": 76}, "rms_displacement_along_one_axis_at_298_K_Å": {"Ag": 0.134, "La": 0.1, "Ge": 0.136, "Te": 0.106}, "rms_displacement_along_one_axis_at_0_K_Å": {"Ag": 0.047, "La": 0.039, "Ge": 0.054, "Te": 0.04}, "rms_displacement_by_axis_at_298_K_Å": {"Ag": {"a": 0.153, "b": 0.124, "c": 0.119}, "La": {"a": 0.107, "b": 0.086, "c": 0.103}, "Ge": {"a": 0.135, "b": 0.133, "c": 0.142}, "Te": {"a": 0.11, "b": 0.099, "c": 0.107}}}, "structure": {"cell": {"a": 8.71, "b": 4.312, "c": 9.617, "beta": 103.24}, "sites": [["Ag", "2e", 0.0816, 0.25, 0.079], ["La", "2e", 0.1848, 0.25, 0.7436], ["Ge", "2e", 0.6651, 0.25, 0.6423], ["Te", "2e", 0.1004, 0.25, 0.3771], ["Te", "2e", 0.5694, 0.25, 0.344], ["Te", "2e", 0.7354, 0.25, 0.9932]], "relaxed_in": "r²SCAN+rVV10", "starting_structure": "a calculated one from the Alexandria database"}, "ground_state": {"method": "r²SCAN+rVV10", "program": "dft", "energy_above_hull_meV_per_atom": 63, "magnetic_order": "none"}, "notes_on_the_results": {"notes": ["The zone's boundary is listed only where a wave doubles the cell. The softest mode there has 50% of its kinetic energy on Te and 38% on Ag. Ag moves furthest.", "The spectrum has no gap wider than 6 cm⁻¹."]}, "run_times": {"this_property": ["r²SCAN+rVV10 single point, 97 runs: from 12 s (12 atoms, 96 k-points) to 1.7 min (24 atoms, 48 k-points) on 16 vCPUs, summing to 82 min.", "r²SCAN DFPT permittivity and Born charges with their ground state (12 atoms, 72 k-points, further k-points of its own for the field's response): 97 s on 16 vCPUs (Intel Xeon).", "phonopy, phonon spectrum and thermal properties from given force constants (12 atoms): 5 s on 4 vCPUs (Intel Xeon).", "phonopy, phonon density of states from given force constants (12 atoms): 2 s on 4 vCPUs (Intel Xeon).", "phonopy, phonon dispersion from given force constants (12 atoms): 2 s on 4 vCPUs (Intel Xeon).", "Together these used 22 vCPU-hours."]}}